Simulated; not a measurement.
{"formula": "Mg3Ag3Au2", "space_group": "Pmmm", "property": "Bader charges", "method": {"name": "r²SCAN, with Bader's analysis of the density", "program": "our DFT code", "known_error": "In our tests on over 100 crystals, our DFT code's and VASP's mean charges of an element differed by 0.01 e in the median, and by about 0.3 e at most, in perchlorates, where our DFT code's match a calculation with all the electrons."}, "notes": ["Sites are numbered by element in the order of the structure's list, and are given only where an element's atoms differ by 0.05 e or more.", "A Bader charge is not an oxidation state: in a salt it's usually smaller, and in an alloy it also counts how the atoms share the space.", "Our own script averages the atoms' charges, and gives any maximum of the density on a bond between two like atoms of a non-metal or metalloid to those atoms.", "Electrons between the atoms, as in an electride, count as an atom's unless the density has a maximum there.", "The values leave out spin–orbit coupling."], "structure": {"cell": {"a": 4.488, "b": 4.537, "c": 6.897}, "sites": [["Mg", "1a", 0, 0, 0], ["Mg", "1c", 0, 0, 0.5], ["Mg", "1f", 0.5, 0.5, 0], ["Ag", "1h", 0.5, 0.5, 0.5], ["Ag", "2r", 0, 0.5, 0.247], ["Au", "2s", 0.5, 0, 0.2425]], "relaxed_in": "r²SCAN", "starting_structure": "a calculated one from the Alexandria database"}, "values": {"mean_charges_e": {"Mg": 1.6, "Ag": -0.62, "Au": -1.46}, "charges_of_unlike_sites_e": {"Ag1": -0.12, "Ag2": -0.87}, "mean_basin_volumes_Å3": {"Mg": 5.9, "Ag": 22.1, "Au": 28.2}}, "ground_state": {"method": "r²SCAN", "program": "our DFT code", "energy_above_hull_meV_per_atom": 43, "magnetic_order": "none"}, "run_times": {"this_property": ["Our DFT code, r²SCAN single point with Bader charges (8 atoms, 640 k-points): 25 s on 4 vCPUs (AMD EPYC)."]}}